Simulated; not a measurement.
{"subject": "Segregation of C in place of Si to the coincidence interface of Si-terminated NiSi2(111) with O-terminated α-quartz SiO2(0001)", "series": ["Guests in place of Si at the coincidence interface of Si-terminated NiSi2(111) with O-terminated α-quartz SiO2(0001), in which the guest changes", "C in place of Si at the interfaces of NiSi2 (fluorite), in which the other material or the faces that meet changes"], "method": "Plane-wave PAW r²SCAN, at a cutoff of 540 eV, with no spin–orbit coupling, zero-point energy or entropy. The periodic cell has 179 sites and one guest for every 0.88 nm² of the interface, 10.1 Å from its images. Its size is fixed, and its second interface, whose atoms are held, is 16.6 Å away across the NiSi2. The learned potential PET-MAD proposed forms at the interface from 77 starts. r²SCAN relaxed 7 of those forms, mostly the likeliest to be lowest. The perfect crystal, in a cell of 96 sites, was searched likewise. Throughout, the perfect crystal included, the guest replaces one Si atom. It may prefer another sort of site, which isn't compared here. A guest beside a vacancy wasn't tried, and a large one may lie lower there. Nor was it tried on the sites of the SiO2 or inside that, where it may lie lower. Relaxations ran to 0.015 eV/Å, looser than the program's default, on 4 k-points with a Gaussian smearing of 0.25 eV. Each energy is a single point on 24 k-points, at a smearing of 0.15 eV, with a search for lower electronic states, extrapolated to no smearing. In those the program solves a few k-points and interpolates to the rest, which isn't its default, and the search's trials take a coarser mesh. The other cells' meshes are about as dense. The other methods are such single points on r²SCAN's lowest structures, scaled to their own volume of NiSi2: PBEsol (510 eV, lengths × 1.0007) and RPBE (510 eV, lengths × 1.0174). Neighbours are an element's atoms up to 1.25 times as far as its nearest. A segregation energy is a form's energy less that of the guest's lowest form in the perfect crystal, so a negative one means that the interface binds it. Whether the guest would dissolve or precipitate isn't tested.", "known_errors": "In our tests on 6 cases at interfaces, twice the area moved the lowest segregation energy by 0.04 eV on average (8% of the mean size, and at most 0.11 eV), and the change in the work of separation by 0.07 eV on average (8% of the mean size, and at most 0.18 eV). Harder searches on other potentials found a form over 0.05 eV lower, in the bulk or at the interface, in none of 20 random cases, and on the faces in 4 of 20. None of those tests had a compound wire or SiO2. ", "lab_check": "Too few measurements could be compared to pass or fail our segregation energies at interfaces. Against the only one, a loosely measured enthalpy at Al's interface with Al₂O₃, r²SCAN bound the guest too weakly, by 57% of the measured size.", "clean_interface": {"method": "r²SCAN", "surface_cells_of_wire_and_partner": [7, 4], "angle_between_their_shortest_lattice_vectors_deg": 19.1, "wire_strain_percent": 0, "partner_principal_strains_percent": [2.4, 2.4], "wire_thickness_A": 16.6, "partner_thickness_A": 10.9, "wire_atoms_in_a_full_layer": 21, "wire_atoms_added_at_the_interface": 6, "wires_outer_layers": [{"atoms": 27, "spacing_from_the_partners_first_layer_A": 3.17}], "pairs_across_the_interface": {"Ni-O": {"shortest_A": 3.16}, "Ni-Si": {"shortest_A": 3.82}, "Si-O": {"shortest_A": 1.61, "within_2.12_A": {"pairs_per_nm2": 9.1, "mean_A": 1.64}}, "Si-Si": {"shortest_A": 3.04}}, "a_layer_of_the_wire": "It has 3 planes, over which its values are means. The outermost plane is 1.77 Å from the partner's first layer.", "work_of_separation_J_m2": 5.64, "parted_face": "The faces keep the interface's own arrangement or number of atoms, so they aren't both perfect.", "work_of_adhesion_against_a_perfect_face_J_m2": 4.92, "work_of_parting_one_layer_within_the_wire_J_m2": 2.64, "bonds_that_the_partners_bare_face_formed_A": {"O-O": [1.61, 1.61, 1.61, 1.62]}, "partner": "Every layer of it has distorted, by 0.22 to 0.83 Å.", "found_by": "learned potentials' searches over translations and the number of the wire's formula units, with the lowest forms relaxed in r²SCAN. The orientation and termination were chosen, and the interface was kept sharp.", "antisites": "The clean interface already has Ni on a site of the crystal's Si (4.9 Å from the plane). Sites here are named by their atoms in the clean cell. So a guest or vacancy in such an atom's place is really on the other sublattice, and its binding includes that antisite's removal, while the other element in its place restores the crystal's order."}, "in_the_perfect_crystal": [{"form": "off its site, with one Si site left empty 2.1 Å away", "r²SCAN": {"site_without_the_guest": {"neighbours": "4 Ni at a mean 2.33 Å and 6 Si at a mean 2.69 Å", "Voronoi_volume_A3": 14.0}, "guest_off_that_site_A": 2.11, "guest_to_neighbours_A": {"Si": [1.85, 1.86, 1.94, 2.09], "Ni": [1.93]}, "guest_Voronoi_volume_A3": 9.2, "largest_move_of_the_host_A": 1.34, "guest_Bader_charge_e": -2.56}}], "at_the_interface": [{"form": "in place of Si, 0.7 Å from the plane", "such_places_per_nm2": 1.14, "r²SCAN": {"site_without_the_guest": {"neighbours": "4 Si at a mean 2.39 Å, 1 Ni at a mean 2.41 Å and 7 O at a mean 3.40 Å", "Voronoi_volume_A3": 16.7}, "guest_to_neighbours_A": {"Si": [1.99, 2.02, 2.07, 2.16], "Ni": [2.27]}, "guest_Voronoi_volume_A3": 12.1, "largest_move_of_the_host_A": 0.52, "guest_Bader_charge_e": -2.28, "segregation_energy_eV": -2.24}}, {"form": "off its site, 1.4 Å from the plane, with one Si site left empty 2.0 Å away", "such_places_per_nm2": 1.14, "r²SCAN": {"site_without_the_guest": {"neighbours": "3 Ni at a mean 2.36 Å and 4 Si at a mean 2.59 Å", "Voronoi_volume_A3": 17.3}, "guest_off_that_site_A": 1.96, "guest_to_neighbours_A": {"Si": [1.81, 1.81, 1.94], "Ni": [2.0]}, "guest_Voronoi_volume_A3": 13.8, "largest_move_of_the_host_A": 0.62, "guest_Bader_charge_e": -2.5, "segregation_energy_eV": -1.57}}, {"form": "in place of Si, 2.0 Å from the plane", "such_places_per_nm2": 1.14, "r²SCAN": {"site_without_the_guest": {"neighbours": "4 Ni at a mean 2.34 Å and 4 Si at a mean 2.60 Å", "Voronoi_volume_A3": 15.4}, "guest_off_that_site_A": 0.64, "guest_to_neighbours_A": {"Si": [1.84, 2.05], "Ni": [2.02, 2.17, 2.34]}, "guest_Voronoi_volume_A3": 12.7, "largest_move_of_the_host_A": 0.42, "guest_Bader_charge_e": -1.62, "segregation_energy_eV": -0.8}}, {"form": "in place of Si, 2.0 Å from the plane", "such_places_per_nm2": 1.14, "r²SCAN": {"site_without_the_guest": {"neighbours": "3 Ni at a mean 2.39 Å, 4 Si at a mean 2.63 Å and 2 O at a mean 3.44 Å", "Voronoi_volume_A3": 18.8}, "guest_off_that_site_A": 0.77, "guest_to_neighbours_A": {"Si": [1.86, 1.97], "Ni": [2.05, 2.12]}, "guest_Voronoi_volume_A3": 14.7, "largest_move_of_the_host_A": 0.3, "guest_Bader_charge_e": -1.77, "segregation_energy_eV": -0.58}}, {"form": "in place of Si, 2.2 Å from the plane", "such_places_per_nm2": 1.14, "r²SCAN": {"site_without_the_guest": {"neighbours": "3 Ni at a mean 2.33 Å and 4 Si at a mean 2.58 Å", "Voronoi_volume_A3": 17.2}, "guest_off_that_site_A": 0.38, "guest_to_neighbours_A": {"Si": [1.89, 2.23], "Ni": [2.09, 2.15, 2.41]}, "guest_Voronoi_volume_A3": 13.7, "largest_move_of_the_host_A": 0.5, "guest_Bader_charge_e": -1.47, "segregation_energy_eV": -0.45}}, {"form": "off its site, 1.2 Å from the plane, with one Si site (the roomiest) left empty 2.3 Å away", "such_places_per_nm2": 1.14, "r²SCAN": {"site_without_the_guest": {"neighbours": "3 Ni at a mean 2.28 Å and 3 Si at a mean 2.64 Å", "Voronoi_volume_A3": 21.5}, "guest_off_that_site_A": 2.26, "guest_to_neighbours_A": {"Si": [1.81, 1.81, 1.92], "Ni": [1.99]}, "guest_Voronoi_volume_A3": 16.0, "largest_move_of_the_host_A": 1.11, "guest_Bader_charge_e": -2.46, "segregation_energy_eV": -0.26}}], "lowest_form": {"segregation_energy_eV": {"r²SCAN": -2.24, "PBEsol": -2.5, "RPBE": -2.04}, "agreement": "The methods agree on the sign. In r²SCAN, PBEsol and RPBE the interface binds the guest. They span 0.46 eV, or 18% of the largest."}, "cohesion": {"method": "The cell is parted between its two materials by 13 Å of vacuum, with a dipole correction, and relaxed. The change in the work of separation is the guest's energy on the faces less that in its lowest form at the interface (Rice and Wang's measure), so a positive one strengthens it and a negative one embrittles it. This is ideal brittle parting, with no plasticity, and it matters only as far as the guest gathers there. r²SCAN relaxed 4 of the potential's forms on the faces. The two materials stay joined at the cell's second interface.", "lab_check": "This sort missed its lab check, of the sign of a guest's effect on adhesion. With the guest in the lowest form that counted on either face, r²SCAN (in some cases r²SCAN+rVV10) had the right sign in 12 of 13 cases where it lowers a measured adhesion, and in 6 of 11 where it raises one (3 of 11 before we found values on oxides' faces unsound, and stopped counting them). With the guest kept on the wire's face those were 9 of 13 and 9 of 11. Most of the measurements are loose, and a bare face can be far more reactive than a real one.", "doubts": ["The bare oxygen-rich face is far more reactive than a real one, and the lowest way of pairing its oxygens wasn't searched for.", "Some of these results are doubtful; see the notes after them."], "with_the_guest_on_the_face_of_the_wire": {"form": "in the outermost plane of the face of NiSi2, with one Si site left empty 2.0 Å away", "r²SCAN": {"site_without_the_guest": {"neighbours": "4 Si at a mean 2.42 Å and 1 Ni at a mean 2.58 Å"}, "guest_off_that_site_A": 1.97, "guest_to_neighbours_A": {"Si": [1.79, 1.84, 1.86]}, "largest_move_of_the_host_A": 1.21, "guest_Bader_charge_e": -2.5, "change_in_work_function_eV": 0.11, "segregation_energy_eV": -2.68}, "change_in_work_of_separation_eV_per_guest": {"r²SCAN": -0.44, "PBEsol": -0.12, "RPBE": -0.46}, "at_this_coverage": {"r²SCAN": {"J_m2": -0.08, "percent_of_the_clean_work": -1.4}}, "agreement": "The methods agree on the sign. In r²SCAN, PBEsol and RPBE it lowers the work of this parting, which may not be the easiest. They span 0.34 eV, or 74% of the largest."}, "with_the_guest_on_the_face_of_the_other_material": "No value is given. That parting may be the easier one.", "notes_on_the_results": {"doubts": ["A form that counts on the faces moves three or more of the host's atoms by over 0.6 Å in this narrow cell, so its energy may depend on the coverage. ", "The clean NiSi2 parts more easily within itself, so this isn't where the joint would break, and its own atoms may also gain by staying on the other face."]}}, "structure": {"about": "The lowest form at the interface, relaxed in r²SCAN, in Å, from the guest outwards. The interface is normal to z.", "cell": [[9.52, 3.298, 0.0], [-7.616, 6.596, 0.0], [-0.195, -0.336, 27.53]], "atoms": "C 0.00 0.00 0.00; Si 0.32 1.82 0.74; Si -0.03 -1.89 0.73; Si -1.75 -0.29 -1.07; Si 1.73 -0.32 -1.25; Ni -0.05 0.78 -2.13; O -1.30 -1.78 1.77; O 1.81 1.71 1.46; Si -0.07 -1.43 -2.81; O 1.22 -2.54 1.60; Si 0.00 3.01 -1.30; O -0.55 2.78 1.77; Si -2.09 -0.67 2.66; O -2.90 0.48 1.85; Si -0.10 -3.38 -1.17; O -0.97 0.14 3.50; Ni 1.88 -2.48 -2.07; Ni -2.06 -2.36 -2.06; Si 2.72 0.85 2.50; O 1.70 -0.02 3.42; Si 1.81 2.00 -2.73; Si -2.06 1.83 -2.73; O 3.74 -0.14 1.70; Ni -3.75 0.84 -1.46; Si -4.10 0.61 0.73; Ni 3.66 0.86 -2.06; Ni -4.04 -1.45 -0.39; Si 0.39 0.17 4.38; Si -0.06 0.85 -4.36; Si 1.63 -3.92 2.38; Si 3.76 -1.37 -2.78; Si -1.18 4.08 2.52; O -3.16 -1.52 3.53; Si -3.93 -1.17 -2.83; Si -3.85 3.08 -1.23; Ni -0.11 -1.33 -5.12; Si 5.21 0.00 0.96; Si 1.81 -2.46 -4.34; O 3.67 1.81 3.42; Si -2.01 -2.43 -4.32; O 0.55 1.60 5.09; O -2.56 3.56 3.16; O 0.27 -1.00 5.46; O -5.24 1.58 1.43; Ni -3.88 0.84 -4.05; O 2.56 -3.56 3.64; Ni 1.86 1.97 -5.08; Si 5.57 -0.30 -1.40; Si 3.73 0.81 -4.32; Ni -1.88 2.00 -5.11; Si -5.87 -0.29 -1.17; Si 1.83 -0.25 -5.83; Si -2.09 -0.20 -5.77; O -0.81 -3.38 5.09; Si 1.85 4.17 -4.25; O -3.18 1.84 5.08; Si -0.69 -4.76 4.24; O 6.13 -1.22 1.57; Si -3.61 3.21 4.32; Ni 3.72 -1.40 -5.13; Si -5.59 1.86 -2.73; Si -4.54 -1.61 4.39; Ni 5.68 -2.50 -2.04; Si -0.04 3.08 -5.82; Si -0.27 -2.33 6.20; Ni -3.92 -1.45 -5.15; Si 1.10 2.76 6.07; O 1.76 3.97 5.23; Si -0.11 -3.53 -5.84; O 3.91 -2.18 5.38; O -4.54 -0.41 5.46; O 4.95 0.25 5.13; Si -3.82 0.84 6.19; Si 5.64 -2.45 -4.30; Si -0.11 -1.34 -7.41; Si -3.88 2.92 -5.75; O 1.00 -2.90 6.99; Si 4.42 -0.87 6.17; O -0.18 3.30 6.89; O -1.47 -1.98 7.24; O 3.15 -0.29 6.98; O -2.68 0.32 7.20; O 2.30 2.20 7.02; Si 1.84 1.97 -7.38; Si -1.99 1.94 -7.39; Ni -7.61 0.94 -1.96; Ni -5.87 1.99 -5.12; Si 5.63 -0.30 -5.83; Si -5.71 -0.19 -5.77; Si 7.58 -1.30 -2.62; O -7.34 2.01 2.96; Ni 1.82 -0.25 -8.14; Si 2.53 0.87 7.92; Si 3.73 -1.39 -7.40; Ni -2.00 -0.25 -8.19; O 7.39 -1.96 3.70; Si -3.90 -1.34 -7.42; Si -2.20 -0.88 8.19; O 1.06 0.54 8.49; Ni -0.08 3.06 -8.15; O -4.95 1.64 6.99; Ni -0.10 -3.54 -8.19; Si -0.08 0.86 -8.92; Si 1.85 -3.92 7.90; Ni 7.55 -1.34 -5.03; O 5.65 -1.29 7.13; O -1.19 -0.36 9.33; Si 1.81 -2.45 -8.92; O -2.07 3.17 8.69; Si -2.00 -2.46 -8.98; Ni -3.90 3.02 -8.19; Si -5.80 1.95 -7.40; Si 3.73 0.84 -8.92; O -3.49 -1.46 8.98; O 2.91 -3.06 8.79; Si -3.90 0.84 -8.97; Si 0.17 0.35 9.84; O 3.56 1.04 9.14; Ni 5.64 -0.26 -8.15; Ni -5.80 -0.24 -8.19; Si 1.82 4.15 -8.96; Si 6.56 -2.40 7.90; Si 7.54 -1.35 -7.37; Si 1.83 -0.26 -10.49; Si -1.98 -0.28 -10.54; O -0.27 1.70 10.63; Si 5.63 -2.45 -8.93; O 1.10 -0.59 10.79; Si -0.09 3.06 -10.50; Si 4.28 -3.09 9.66; Si -0.09 -3.55 -10.53; O 1.45 3.55 10.43; Si -4.71 -1.72 10.00; O -6.82 1.79 8.74; Ni -0.05 0.85 -11.22; O -0.46 -3.71 10.73; O 4.68 -1.65 10.26; Si -3.90 3.03 -10.53; Ni 1.82 -2.44 -11.24; O -3.62 2.47 10.87; Ni -2.00 -2.50 -11.30; O 7.60 -1.58 8.84; Ni 3.72 0.84 -11.21; Si 5.62 -0.26 -10.50; Si 0.48 2.84 11.58; Ni -3.89 0.81 -11.31; Si -5.82 -0.24 -10.54; O -5.27 -0.43 10.82; Si -0.09 -1.35 -12.02; Ni 1.79 4.15 -11.27; Si -1.96 1.97 -11.98; Si 1.84 1.95 -12.10; O 5.28 0.56 11.22; Si 1.56 -0.56 12.37; Si 3.72 -1.34 -12.08; Si -8.13 1.66 9.65; Si -2.15 -0.57 12.58; Ni 5.62 -2.43 -11.23; Si -3.90 -1.41 -12.10; Si 5.20 -1.06 11.72; Si -0.34 -3.87 12.37; Si -4.10 2.68 12.45; Ni 1.70 1.67 13.17; Ni -0.33 -1.72 13.30; Si -5.81 1.95 -12.05; Ni -2.24 1.56 13.36; Si -0.04 0.88 -13.66; Si -5.95 -0.45 12.34; Ni 3.49 -1.65 13.19; Ni -4.09 -1.72 13.20; Si 1.80 -2.42 -13.72; Si -2.04 -2.59 -13.74; Si 3.72 0.84 -13.64; Si -3.96 0.82 -13.71; Si 7.49 -1.40 -12.22; Si 1.77 4.18 -13.68; Ni -6.04 1.66 13.25; Ni 7.21 -1.85 12.96; Si 5.57 -2.49 -13.66"}, "run_times": ["relaxations with the learned potential PET-MAD, which propose the guest's sites, 3 runs (96 to 179 atoms): 131 to 1,440 s each on 16 vCPUs (AMD EPYC, Intel Xeon).", "r²SCAN relaxation, 20 runs (96 to 179 atoms): 94 to 1,667 s each on 8 vCPUs (AMD EPYC, AMD EPYC 9755, Intel Xeon).", "r²SCAN single point, with a search for lower electronic states, in the DFT code, 2 runs (96 atoms): 524 to 597 s each on 8 vCPUs (AMD EPYC).", "PBEsol stresses of the perfect crystal, for its lattice, in the DFT code (3 atoms): 6 s on 16 vCPUs (AMD EPYC).", "PBEsol single point, with a search for lower electronic states, in the DFT code, 2 runs (96 atoms): 246 to 288 s each on 8 vCPUs (AMD EPYC, Intel Xeon).", "RPBE stresses of the perfect crystal, for its lattice, in the DFT code (3 atoms): 6 s on 16 vCPUs (AMD EPYC).", "RPBE single point, with a search for lower electronic states, in the DFT code, 2 runs (96 atoms): 337 to 368 s each on 8 vCPUs (AMD EPYC, Intel Xeon).", "r²SCAN single point, with a search for lower electronic states, in the DFT code, 10 runs (179 atoms): 611 to 3,480 s each on 16 vCPUs (AMD EPYC, Intel Xeon, Intel Xeon 6975P-C).", "PBEsol single point, with a search for lower electronic states, in the DFT code, 5 runs (179 atoms): 385 to 1,063 s each on 16 vCPUs (AMD EPYC, Intel Xeon).", "RPBE single point, with a search for lower electronic states, in the DFT code, 5 runs (179 atoms): 394 to 1,320 s each on 16 vCPUs (AMD EPYC, Intel Xeon).", "r²SCAN relaxation, 9 runs (179 atoms): 273 to 559 s each on 16 vCPUs (AMD EPYC, Intel Xeon, Intel Xeon 6975P-C)."]}